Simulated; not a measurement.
{"formula": "CsLaFeZr6Cl18", "space_group": "P-31c", "property": "effective masses", "method": {"name": "r²SCAN+rVV10 without spin–orbit coupling or phonons, as the bare bands' conductivity masses, averaged over each edge's carriers at 300 K", "program": "The DFT code and BoltzTraP2 26.3.1"}, "notes": ["A carrier's mass is the harmonic mean over directions.", "The distance to the next band is the least at one k-point, among the states within 0.1 eV of the edge.", "A density-of-states mass gives the effective density of states at 300 K, and can lie under the conductivity mass where a band isn't parabolic.", "Values are capped at 50 mₑ. A heavier mass is only rough, and the interpolation's noise can make it far too light.", "The remaining notes are on the crystal's structure and ground state.", "The gap of a halide in r²SCAN+rVV10 is typically 25 to 35% too narrow, by our tests."], "caution": "Some of these results are doubtful; see the notes after them.", "structure": {"cell": {"a": 9.595, "c": 18.286}, "sites": [["Cs", "2c", "1/3", "2/3", 0.25], ["La", "2d", "2/3", "1/3", 0.25], ["Fe", "2b", 0, 0, 0], ["Zr", "12i", 0.0412, 0.2228, 0.5758], ["Cl", "12i", 0.0428, 0.2359, 0.3382], ["Cl", "12i", 0.0715, 0.4604, 0.6621], ["Cl", "12i", 0.1501, 0.4282, 0.0005]], "relaxed_in": "r²SCAN+rVV10", "starting_structure": "a measured one from the Crystallography Open Database"}, "values": {"electron_mass_mₑ": 7.8, "electron_masses_by_direction_mₑ": {"in the ab plane": "over 50", "along c": 2.8}, "electron_density_of_states_mass_mₑ": 8.0, "effective_density_of_conduction_states_at_300_K_per_cm3": 5.7e+20, "conduction_bottom_at": "Γ", "distance_to_the_next_conduction_band_eV": 0.0, "hole_mass_mₑ": 46, "hole_masses_by_direction_mₑ": {"in the ab plane": "over 50", "along c": 26}, "hole_density_of_states_mass_mₑ": 19, "effective_density_of_valence_states_at_300_K_per_cm3": 2.1e+21, "valence_top_at": "M", "distance_to_the_next_valence_band_eV": 0.0}, "ground_state": {"method": "r²SCAN+rVV10", "program": "dft", "energy_above_hull_meV_per_atom": 0, "magnetic_order": "none"}, "notes_on_the_results": {"notes": ["Electrons, whose edge lies at Γ: 78 mₑ in the ab plane and 2.80 along c, with a harmonic mean of 7.85. Their density-of-states mass, with all bands and valleys, is 7.99 mₑ. At the edge's own wavevector, the next band lies 0.12 eV higher. Among the states within 0.1 eV of the edge, that vertical distance falls to zero.", "Holes, whose edge lies at M: 75 mₑ in the ab plane and 26.1 along c, with a harmonic mean of 46.2. Their density-of-states mass, with all bands and valleys, is 19.0 mₑ. At the edge's own wavevector, the next band lies 0.02 eV lower. Among the states within 0.1 eV of the edge, that vertical distance falls to zero.", "A check of the slopes at some points suggests that the interpolation makes the electrons about 7% too light."], "on_the_method": {"known_error": "We have no test on bands as narrow as its electrons' and holes', whose masses depend strongly on the functional, and whose real carriers often hop as small polarons."}}, "run_times": {"this_property": ["r²SCAN+rVV10 single point with band energies, 6 runs (54 atoms, 12 k-points): from 16 s (bands at 1 k-point) to 11 min (bands at 320 k-points) on 16 vCPUs, summing to 22 min.", "BoltzTraP2, band interpolation and Boltzmann transport (54 atoms, 26 bands, 99 irreducible k-points): 4 s on 4 vCPUs (AMD EPYC).", "Together these used 5.9 vCPU-hours."]}}